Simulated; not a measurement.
{"formula": "Ag2TeI8", "space_group": "C2/m", "property": "Bader charges", "method": {"name": "r²SCAN+rVV10, with Bader's analysis of the density", "program": "our DFT code", "known_error": "In our tests on over 100 crystals, our DFT code's and VASP's mean charges of an element differed by 0.01 e in the median, and by about 0.3 e at most, in perchlorates, where our DFT code's match a calculation with all the electrons."}, "notes": ["Sites are numbered by element in the order of the structure's list, and are given only where an element's atoms differ by 0.05 e or more.", "A Bader charge is not an oxidation state: in a salt it's usually smaller, and in an alloy it also counts how the atoms share the space.", "Our own script averages the atoms' charges, and gives any maximum of the density on a bond between two like atoms of a non-metal or metalloid to those atoms.", "The values leave out spin–orbit coupling.", "The remaining notes are on the crystal's structure and ground state.", "r²SCAN+rVV10 puts Cu's and Ag's filled d levels too high, so such a compound's gap is typically 1 to 2 eV too narrow, and can close.", "With spin–orbit coupling a gap in r²SCAN+rVV10 is usually too narrow, so it needn't be nearer the real one than the gap without."], "caution": "The crystal's structure or ground state is in some doubt; see the notes after the results.", "structure": {"cell": {"a": 11.587, "b": 11.346, "c": 7.296, "beta": 109.91}, "sites": [["Ag", "4i", 0.1378, 0, 0.5873], ["Te", "2a", 0, 0, 0], ["I", "4i", 0.2502, 0, 0.3083], ["I", "4i", 0.4112, 0, 0.8168], ["I", "8j", 0.0814, 0.1889, 0.7953]], "relaxed_in": "r²SCAN+rVV10", "starting_structure": "a calculated one from the Alexandria database"}, "values": {"mean_charges_e": {"Ag": 0.33, "Te": 0.89, "I": -0.2}, "charges_of_unlike_sites_e": {"I1": -0.22, "I2": -0.05, "I3": -0.25}, "mean_basin_volumes_Å3": {"Ag": 21.9, "Te": 23.0, "I": 46.0}}, "ground_state": {"method": "r²SCAN+rVV10", "program": "our DFT code", "energy_above_hull_meV_per_atom": 59, "magnetic_order": "none"}, "notes_on_the_results": {"notes": ["The basins leave out 4% of the cell, where the density is under 0.001 electrons per bohr³.", "The remaining notes are on the crystal's structure and ground state.", "The crystal's relaxation moved far from the starting structure."]}, "run_times": {"this_property": ["Our DFT code, r²SCAN+rVV10 single point with Bader charges (11 atoms, 96 k-points): 24 s on 16 vCPUs (Intel Xeon)."]}}